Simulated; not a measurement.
{"title": "SiH₄(g) + Cl* → H* + SiH₃Cl(g), at a surface Ge atom on Cl-covered Ge(111)", "sort": "exchange with a surface group", "process": "epitaxy on Ge from the vapour, or its doping, pretreatment or contamination", "equation": "SiH₄(g) + Cl* → H* + SiH₃Cl(g)", "surface": "Cl-covered Ge(111): unreconstructed. Each dangling bond bears Cl. The site is a surface Ge atom. In the equation, * marks a group on the surface.", "molecules": ["silane"], "series": [{"series": "exchange with a surface group, as the crystal changes (reaction: SiH₄(g) + Cl* → H* + SiH₃Cl(g); face: (111); cover of the other sites: Cl)", "what_changes": "the crystal", "here": "Ge, at a surface Ge atom"}, {"series": "exchange with a surface group, as the face changes (reaction: SiH₄(g) + Cl* → H* + SiH₃Cl(g); crystal: Ge; cover of the other sites: Cl; at a surface Ge atom)", "what_changes": "the face", "here": "(111)"}, {"series": "exchange with a surface group, as the reaction changes (crystal: Ge; face: (111); cover of the other sites: Cl; at a surface Ge atom)", "what_changes": "the reaction", "here": "SiH₄(g) + Cl* → H* + SiH₃Cl(g)"}], "method": {"slab": "The slab has 8 atomic layers, and was built at the bulk's r²SCAN+rVV10 lattice constants. Its lowest two layers are held, as is the underside's ending of H. The top's reconstruction and cover were chosen, and weren't tested against others. For this record DFT relaxed all but the 27 held atoms of the slab's 90 (Ge₇₂H₉Cl₉), in a periodic cell of 12.00 by 12.00 Å at 120° (1.25 nm²) that is 32.5 Å high.", "dft": "Plane-wave PAW DFT in our DFT code, with a cutoff of 510 eV (around which the plane waves fade out), a 2×2 mesh of k-points shifted from Γ by 0.5 and 0.5 of a step, Gaussian smearing of 0.02 eV and a dipole correction. Each gas is one molecule in a box, at the same cutoff. Structures were converged on r²SCAN+rVV10's own forces, to 0.03 eV/Å unless a doubt says otherwise, by our optimiser, in which a learned potential only chooses the next point. Each energy is then a single point with a search for lower electronic states, magnetic ones included. The values in HSE06-D3(BJ), rev-vdW-DF2 and RPBE are such single points on r²SCAN+rVV10's structures, and not those methods' own minima or saddles. RPBE has no dispersion term, so can put a state that dispersion binds, as it does a large adsorbed molecule, far too high.", "search": "Paths were searched with the potential PET-MAD (PET-MAD-S 1.6, learned from r²SCAN without spin), with D3(BJ) added. From 1 choice of reacting atoms it relaxed 112 poses with the bonds half made, tried to climb from 18 of them to saddles, and drove the bonds from 10 other starts, and found 12 paths, repeats included. 2 of the lowest paths were then tried in DFT. The record gives one that runs downhill from the gas if there is one, and otherwise the lowest, preferring those without side reactions. Each saddle has a negative curvature in DFT, and was followed down on both sides. A lower path, or another reaction altogether, may exist. Any barrier between the gas and the path's start wasn't searched for in DFT.", "clusters": "A value “on a cluster” is the slab's in HSE06-D3(BJ), plus the named method's less HSE06-D3(BJ)'s on H13ClGe4Si, which is cut from each structure around the reacting atoms, with H on its 9 cut bonds. A gas is its own cluster. Those runs are our DFT code's, all-electron and scalar-relativistic, with the functionals in x2c-TZVPPall with added diffuse functions, and with no counterpoise correction. CCSD(T) is on restricted Hartree–Fock orbitals, with a frozen core and frozen natural orbitals, in x2c-TZVPPall, and MP2 adds the step to x2c-QZVPPall with diffuse functions, without extrapolating. Whatever the cluster leaves out, such as most of a molecule's binding by dispersion, stays the hybrid's. As a test of the cut, the change from r²SCAN+rVV10 to HSE06-D3(BJ) in the barrier differs by 0.00 eV between cluster and slab, or 0% of that value.", "zero_point_terms": "They are harmonic, from the vibrations of 10 atoms at and around the reacting bonds, with all the others held. Each is for r²SCAN+rVV10's own states, and needn't suit a method whose value is between others.", "warnings": "The optimiser's points go through the program's interface for dynamics, which can warn of a trajectory's energy whenever the search jumps to an unrelated structure. A real change of electronic state at a given structure shows against its single point, and is then listed as a doubt."}, "known_errors": ["This sort of step hasn't been checked against measurements. Where 17 of our saddles' energies from the gas were set against experiments, mostly for small molecules on silicon and metals, r²SCAN+rVV10 was off by 0.38 eV on average (70% of their mean size), and too low in 16. On the same structures the error was 0.30 eV (55%) in rev-vdW-DF2, 0.28 eV (51%) in RPBE.", "In 94 random steps of this kind, a second search with two to four times the tries found a path more than 0.1 eV lower, or one with no barrier, in 6, where barriers averaged 1.0 eV. Six slower ones hadn't ended, and neither search can find a mechanism that wasn't among its routes.", "On our structures, mostly of non-metals, VASP's single points repeated 133 of r²SCAN+rVV10's barriers to 0.008 eV on average (1% of their mean size), and 159 reaction energies to 0.012 eV (1%). A finer k-mesh moved such values by under 0.01 eV on average (under 1%), and by 0.17 eV at most.", "Energies are electronic ones, extrapolated to no smearing, with no zero-point, thermal or entropy terms and no spin–orbit coupling. They hold for this slab and coverage, and the slab's size wasn't varied for this case."], "reacting_bonds": {"site_and_mechanism": "the two bonds swap partners", "bonds_to_form": ["H92–Ge5", "Si91–Cl89"], "bonds_to_break": ["H92–Si91", "Ge5–Cl89"]}, "outcome": "One saddle was found on the path.", "values": [{"quantity": "barrier", "definition": "The energy of the saddle less that of the adsorbed complex. The path itself starts 0.05 eV above the latter, and no barrier between those two was calculated.", "eV": {"r²SCAN+rVV10": 1.75, "CCSD(T) on a cluster": 2.05, "HSE06-D3(BJ)": 1.76, "rev-vdW-DF2": 1.64, "RPBE": 2.18, "ωB97M-V on a cluster": 1.97}, "agreement": "The slab's 3 methods with dispersion span 0.12 eV, or 7% of r²SCAN+rVV10's value.", "zero_point_term_to_add_eV": {"r²SCAN+rVV10": -0.01}}, {"quantity": "saddle's energy from the gas", "definition": "The energy of the saddle less that of the reactants apart. It's negative where the saddle lies below the gas's level.", "eV": {"r²SCAN+rVV10": 1.61, "CCSD(T) on a cluster": 1.88, "HSE06-D3(BJ)": 1.58, "rev-vdW-DF2": 1.51, "RPBE": 2.25, "ωB97M-V on a cluster": 1.81}, "agreement": "The slab's 3 methods with dispersion agree on the sign, and span 0.10 eV, or 6% of r²SCAN+rVV10's value. RPBE, without dispersion, has the same sign as r²SCAN+rVV10.", "zero_point_term_to_add_eV": {"r²SCAN+rVV10": 0.01}}, {"quantity": "reverse barrier", "definition": "The energy of the saddle less that of the path's end.", "eV": {"r²SCAN+rVV10": 2.08, "CCSD(T) on a cluster": 2.43, "HSE06-D3(BJ)": 2.11, "rev-vdW-DF2": 1.93, "RPBE": 2.55, "ωB97M-V on a cluster": 2.34}, "agreement": "The slab's 3 methods with dispersion span 0.18 eV, or 9% of r²SCAN+rVV10's value.", "zero_point_term_to_add_eV": {"r²SCAN+rVV10": -0.03}}, {"quantity": "largest rise", "definition": "Each method's own largest rise from one state to a later one, between the reactants and the products, among the states that it calculated. In r²SCAN+rVV10 it's from the adsorbed complex to the saddle.", "eV": {"r²SCAN+rVV10": 1.75, "CCSD(T) on a cluster": 2.05, "HSE06-D3(BJ)": 1.76, "rev-vdW-DF2": 1.64, "RPBE": 2.25, "ωB97M-V on a cluster": 1.97}, "agreement": "The slab's 3 methods with dispersion span 0.12 eV, or 7% of r²SCAN+rVV10's value.", "zero_point_term_to_add_eV": {"r²SCAN+rVV10": -0.01}}, {"quantity": "adsorption energy", "definition": "The energy of the adsorbed complex less that of the reactants apart. It's negative where the gas binds, before it reacts. Only places near the reacting sites were searched.", "eV": {"r²SCAN+rVV10": -0.13, "CCSD(T) on a cluster": -0.17, "HSE06-D3(BJ)": -0.18, "rev-vdW-DF2": -0.13, "RPBE": 0.07, "ωB97M-V on a cluster": -0.16}, "agreement": "The slab's 3 methods with dispersion agree on the sign, and span 0.05 eV, or 38% of r²SCAN+rVV10's value. RPBE, without dispersion, has the opposite sign to r²SCAN+rVV10.", "zero_point_term_to_add_eV": {"r²SCAN+rVV10": 0.03}}, {"quantity": "reaction energy", "definition": "The energy of the products apart less that of the reactants apart. It's negative where the step releases energy. The surface after was relaxed from this path's end, and may not be in its lowest form.", "eV": {"r²SCAN+rVV10": -0.26, "CCSD(T) on a cluster": -0.26, "HSE06-D3(BJ)": -0.22, "rev-vdW-DF2": -0.2, "RPBE": -0.42, "ωB97M-V on a cluster": -0.25}, "agreement": "The slab's 3 methods with dispersion agree on the sign, and span 0.06 eV, or 23% of r²SCAN+rVV10's value. RPBE, without dispersion, has the same sign as r²SCAN+rVV10.", "zero_point_term_to_add_eV": {"r²SCAN+rVV10": 0.03}}, {"quantity": "reaction energy before anything leaves", "definition": "The energy of the path's end less that of the reactants apart.", "eV": {"r²SCAN+rVV10": -0.47, "CCSD(T) on a cluster": -0.55, "HSE06-D3(BJ)": -0.53, "rev-vdW-DF2": -0.42, "RPBE": -0.3, "ωB97M-V on a cluster": -0.53}, "agreement": "The slab's 3 methods with dispersion agree on the sign, and span 0.11 eV, or 23% of r²SCAN+rVV10's value. RPBE, without dispersion, has the same sign as r²SCAN+rVV10.", "zero_point_term_to_add_eV": {"r²SCAN+rVV10": 0.04}}, {"quantity": "desorption energy of what leaves", "definition": "The energy of the products apart less that of the path's end. It includes the surface's relaxation afterwards, and no barrier to it was searched for.", "eV": {"r²SCAN+rVV10": 0.22, "CCSD(T) on a cluster": 0.29, "HSE06-D3(BJ)": 0.31, "rev-vdW-DF2": 0.22, "RPBE": -0.12, "ωB97M-V on a cluster": 0.28}, "agreement": "The slab's 3 methods with dispersion agree on the sign, and span 0.09 eV, or 41% of r²SCAN+rVV10's value. RPBE, without dispersion, has the opposite sign to r²SCAN+rVV10.", "zero_point_term_to_add_eV": {"r²SCAN+rVV10": -0.01}}], "rate_constants": {"about": "log₁₀ of rates in s⁻¹ over one saddle at one site, by harmonic transition-state theory. Each takes its method's energies, and r²SCAN+rVV10's quantum vibrations of the atoms that the zero-point terms cover, with those under 50 cm⁻¹ raised to that. The spread is that of the methods with dispersion. It isn't the whole error, since tunnelling, other paths, anharmonic motion and the other atoms' entropy are left out. None is given where a barrier is too low for the theory, or from a molecule that the method binds by under 3kT. They haven't been checked against measurements, and aren't rates of growth or etching.", "tables": [{"of": "From the gas over the saddle. It's for a free site and an ideal gas at 1 Torr, and holds while adsorbed molecules mostly desorb again. None is given where they would mostly fill the site.", "rates": [{"celsius": 300, "log10_per_second": {"r²SCAN+rVV10": -11.7, "CCSD(T) on a cluster": -14.0, "HSE06-D3(BJ)": -11.4, "rev-vdW-DF2": -10.8, "RPBE": -17.3, "ωB97M-V on a cluster": -13.4}, "spread_in_decades": 3.2}, {"celsius": 400, "log10_per_second": {"r²SCAN+rVV10": -9.5, "CCSD(T) on a cluster": -11.5, "HSE06-D3(BJ)": -9.3, "rev-vdW-DF2": -8.7, "RPBE": -14.2, "ωB97M-V on a cluster": -10.9}, "spread_in_decades": 2.8}, {"celsius": 500, "log10_per_second": {"r²SCAN+rVV10": -7.9, "CCSD(T) on a cluster": -9.6, "HSE06-D3(BJ)": -7.7, "rev-vdW-DF2": -7.2, "RPBE": -12.0, "ωB97M-V on a cluster": -9.1}, "spread_in_decades": 2.4}]}, {"of": "From the adsorbed complex over the saddle. The molecule can desorb instead, so this doesn't rank gases by how readily they react.", "rates": [{"celsius": 300, "log10_per_second": {"r²SCAN+rVV10": null, "CCSD(T) on a cluster": null, "HSE06-D3(BJ)": -4.5, "rev-vdW-DF2": null, "RPBE": null, "ωB97M-V on a cluster": null}}]}, {"of": "Backwards from the path's end over the saddle. The molecule can desorb instead, so this doesn't rank gases by how readily they react.", "rates": [{"celsius": 300, "log10_per_second": {"r²SCAN+rVV10": -6.7, "CCSD(T) on a cluster": -9.7, "HSE06-D3(BJ)": -6.9, "rev-vdW-DF2": -5.3, "RPBE": null, "ωB97M-V on a cluster": -8.9}, "spread_in_decades": 4.4}, {"celsius": 400, "log10_per_second": {"r²SCAN+rVV10": -4.0, "CCSD(T) on a cluster": -6.6, "HSE06-D3(BJ)": -4.2, "rev-vdW-DF2": -2.8, "RPBE": null, "ωB97M-V on a cluster": -5.9}, "spread_in_decades": 3.8}, {"celsius": 500, "log10_per_second": {"r²SCAN+rVV10": -2.0, "CCSD(T) on a cluster": -4.3, "HSE06-D3(BJ)": -2.2, "rev-vdW-DF2": -1.0, "RPBE": null, "ωB97M-V on a cluster": -3.7}, "spread_in_decades": 3.3}]}]}, "states": {"about": "All of these are r²SCAN+rVV10's, unless a key names another method. An atom's number is its place in the cell, and a bonded neighbour is any atom within about 1.3 times the sum of the covalent radii, which at a saddle can be a mere contact. Energies count from the surface before the step, with any arriving gas far away. An imaginary wavenumber is from DFT's curvature along a direction that the optimiser's model gave, so its size is a lower limit. Stiff vibrations are the harmonic ones above 1300 cm⁻¹, of the atoms around the reacting bonds alone. Bader's charges are left out where their basins were doubtful, and on a slab with covalent bonds between like atoms, where their signs can mislead. Löwdin's are on another scale, and are too positive by the electrons that their orbitals miss, as their mean shows. A slab's gap and edges are those of the whole thin slab at its k-points, surface states and underside included, so they aren't the material's own. Those points omit Γ, so they can overstate even the slab's gap, and serve only to compare states. Where a molecule has no bound empty level, its LUMO is a state of its box. The dipole is the whole cell's, and is positive where its positive end is on top.", "in_order": [{"state": "the surface before the step", "is": "a minimum", "lengths_Å": {"Ge5–Cl89": 2.15}, "bonded_neighbours_Å": {"Ge5": "Cl89 2.15, Ge18 2.44, Ge14 2.44, Ge17 2.44", "Cl89": "Ge5 2.15"}, "loewdin_charges_e": {"Ge5": 0.34, "Cl89": -0.19, "mean of all atoms": 0.03}, "gap_eV": {"r²SCAN+rVV10": 1.17, "HSE06-D3(BJ)": 1.54}, "band_edges_from_the_vacuum_eV": {"r²SCAN+rVV10": {"highest_filled": -6.24, "lowest_empty": -5.07}, "HSE06-D3(BJ)": {"highest_filled": -6.49, "lowest_empty": -4.95}}, "dipole_e_Å": -1.17}, {"state": "the arriving gas", "is": "a molecule of SiH₄", "lengths_Å": {"H92–Si91": 1.48}, "stiff_vibrations_per_cm": [2237, 2242, 2243, 2244], "bonded_neighbours_Å": {"Si91": "H94 1.48, H93 1.48, H92 1.48, H95 1.48", "H92": "Si91 1.48"}, "loewdin_charges_e": {"Si91": 0.56, "H92": -0.08, "mean of all atoms": 0.05}, "homo_lumo_gap_eV": {"r²SCAN+rVV10": 8.81, "HSE06-D3(BJ)": 9.0}}, {"state": "the adsorbed complex", "is": "a minimum off the path, the lowest that was found with the gas whole, which may lie at another site", "energy_eV": -0.13, "lengths_Å": {"H92–Si91": 1.48, "Si91–Cl82": 3.93, "Si91–Cl89": 3.94}, "stiff_vibrations_per_cm": [2231, 2237, 2238, 2239], "bonded_neighbours_Å": {"Cl82": "Ge2 2.16", "Cl89": "Ge5 2.16", "Si91": "H94 1.48, H92 1.48, H93 1.48, H95 1.48", "H92": "Si91 1.48"}, "loewdin_charges_e": {"Cl82": -0.19, "Cl89": -0.19, "Si91": 0.54, "H92": -0.08, "mean of all atoms": 0.03}, "gap_eV": {"r²SCAN+rVV10": 1.17, "HSE06-D3(BJ)": 1.54}, "dipole_e_Å": -1.17}, {"state": "the path's start", "is": "a minimum", "energy_eV": -0.08, "lengths_Å": {"H92–Ge5": 4.9, "Si91–Cl89": 4.3, "H92–Si91": 1.48, "Ge5–Cl89": 2.15}}, {"state": "the saddle", "is": "a saddle", "energy_eV": 1.61, "lengths_Å": {"H92–Ge5": 1.74, "Si91–Cl89": 2.36, "H92–Si91": 1.79, "Ge5–Cl89": 2.48}, "angles_deg": {"Si91–H92–Ge5": 132, "Cl89–Ge5–H92": 71, "H92–Si91–Cl89": 73, "Ge5–Cl89–Si91": 84}, "imaginary_wavenumber_per_cm": 420, "stiff_vibrations_per_cm": [1361, 2203, 2243, 2268], "bonded_neighbours_Å": {"Ge5": "H92 1.74, Ge14 2.46, Ge18 2.46, Ge17 2.53, Cl89 2.48", "Cl89": "Si91 2.36, Ge5 2.48", "Si91": "H94 1.48, H95 1.48, H93 1.48, H92 1.79, Cl89 2.36", "H92": "Ge5 1.74, Si91 1.79"}, "loewdin_charges_e": {"Ge5": 0.31, "Cl89": -0.23, "Si91": 0.72, "H92": -0.12, "mean of all atoms": 0.03}, "gap_eV": {"r²SCAN+rVV10": 1.09, "HSE06-D3(BJ)": 1.47}, "dipole_e_Å": -0.96}, {"state": "the path's end", "is": "a minimum", "energy_eV": -0.47, "lengths_Å": {"H92–Ge5": 1.53, "Si91–Cl89": 2.06, "H92–Si91": 3.36, "Ge5–Cl89": 4.35}, "stiff_vibrations_per_cm": [2112, 2246, 2256, 2267], "bonded_neighbours_Å": {"Ge5": "H92 1.53, Ge14 2.43, Ge18 2.43, Ge17 2.43", "Cl89": "Si91 2.06", "Si91": "H93 1.48, H95 1.48, H94 1.48, Cl89 2.06", "H92": "Ge5 1.53"}, "loewdin_charges_e": {"Ge5": 0.14, "Cl89": -0.26, "Si91": 0.78, "H92": 0.02, "mean of all atoms": 0.03}, "gap_eV": {"r²SCAN+rVV10": 1.2, "HSE06-D3(BJ)": 1.56}, "dipole_e_Å": -1.0}, {"state": "the surface after the step", "is": "a minimum", "lengths_Å": {"H92–Ge5": 1.53}, "stiff_vibrations_per_cm": [2105], "bonded_neighbours_Å": {"Ge5": "H92 1.53, Ge18 2.43, Ge14 2.43, Ge17 2.43", "H92": "Ge5 1.53"}, "loewdin_charges_e": {"Ge5": 0.14, "H92": 0.03, "mean of all atoms": 0.03}, "gap_eV": {"r²SCAN+rVV10": 1.2, "HSE06-D3(BJ)": 1.56}, "band_edges_from_the_vacuum_eV": {"r²SCAN+rVV10": {"highest_filled": -6.16, "lowest_empty": -4.96}, "HSE06-D3(BJ)": {"highest_filled": -6.4, "lowest_empty": -4.83}}, "dipole_e_Å": -1.1}, {"state": "the leaving gas", "is": "a molecule of SiH₃Cl", "lengths_Å": {"Si91–Cl89": 2.05}, "stiff_vibrations_per_cm": [2246, 2256, 2256], "bonded_neighbours_Å": {"Cl89": "Si91 2.05", "Si91": "H94 1.48, H93 1.48, H95 1.48, Cl89 2.05"}, "loewdin_charges_e": {"Cl89": -0.26, "Si91": 0.8, "mean of all atoms": 0.06}, "homo_lumo_gap_eV": {"r²SCAN+rVV10": 7.31, "HSE06-D3(BJ)": 7.87}}]}, "structures": {"about": "Positions in Å of the reacting groups and the atoms that hold them, with the vacuum along +z. The slab is periodic in its plane, so two bonded atoms may be printed a cell apart. The minima and saddles are r²SCAN+rVV10's.", "the path's start": "Ge5 2.01 5.77 18.10; Ge14 2.01 3.46 17.33; Ge17 0.01 6.92 17.33; Ge18 4.01 6.92 17.33; Cl89 2.02 5.76 20.26; Si91 3.99 4.63 23.91; H92 4.00 4.62 22.43; H93 5.19 3.92 24.42; H94 3.99 6.02 24.40; H95 2.77 3.93 24.39", "the saddle": "Ge5 2.15 5.69 18.36; Ge14 2.03 3.45 17.35; Ge17 0.12 6.86 17.42; Ge18 4.03 6.91 17.35; Cl89 1.00 6.31 20.47; Si91 2.87 5.28 21.48; H92 3.10 5.15 19.72; H93 4.14 4.53 21.38; H94 3.19 6.55 22.15; H95 1.94 4.39 22.21", "the path's end": "Ge5 2.01 5.77 18.18; Ge14 2.01 3.49 17.32; Ge17 0.04 6.91 17.33; Ge18 3.98 6.90 17.33; Cl89 1.01 6.35 22.37; Si91 2.78 5.48 22.96; H92 2.00 5.77 19.71; H93 3.44 4.95 21.75; H94 3.62 6.51 23.61; H95 2.47 4.38 23.90"}, "run_times": ["relaxations with the learned potential PET-MAD and D3(BJ) (90 atoms): 25 s on 8 vCPUs (AMD EPYC).", "search for the step's paths with the learned potential PET-MAD and D3(BJ) (95 atoms): 1,093 s on 16 vCPUs (AMD EPYC).", "r²SCAN+rVV10 relaxation in our DFT code, with the learned potential PET-MAD choosing the steps, 4 runs (90 to 95 atoms): 63 to 299 s each on 16 vCPUs (AMD EPYC, Intel Xeon).", "r²SCAN+rVV10 single point in our DFT code, with a search for lower electronic states, 7 runs (90 to 95 atoms): 148 to 467 s each on 16 vCPUs (AMD EPYC, Intel Xeon).", "r²SCAN+rVV10 relaxation of a molecule in our DFT code, with the learned potential PET-MAD choosing the steps, 2 runs (5 atoms): 19 to 66 s each on 8 vCPUs (AMD EPYC, Intel Xeon).", "r²SCAN+rVV10 single point of a molecule in our DFT code, with a search for lower electronic states, 2 runs (5 atoms): 20 to 70 s each on 8 vCPUs (AMD EPYC, Intel Xeon).", "r²SCAN+rVV10 search for saddles and their ends in our DFT code, with the learned potential PET-MAD choosing the steps (95 atoms): 941 s on 16 vCPUs (AMD EPYC).", "rev-vdW-DF2 single point of a molecule in our DFT code, with a search for lower electronic states, 2 runs (5 atoms): 10 to 36 s each on 8 vCPUs (AMD EPYC, AMD EPYC 9755).", "RPBE single point of a molecule in our DFT code, with a search for lower electronic states, 2 runs (5 atoms): 6 to 14 s each on 8 vCPUs (AMD EPYC, AMD EPYC 9755).", "HSE06-D3(BJ) single point of a molecule in our DFT code, with a search for lower electronic states, 2 runs (5 atoms): 15 to 28 s each on 8 vCPUs (AMD EPYC, AMD EPYC 9755).", "rev-vdW-DF2 single point in our DFT code, with a search for lower electronic states (90 atoms): 441 s on 16 vCPUs (AMD EPYC 9755).", "RPBE single point in our DFT code, with a search for lower electronic states (90 atoms): 308 s on 16 vCPUs (Intel Xeon).", "HSE06-D3(BJ) single point in our DFT code, with a search for lower electronic states (90 atoms): 1,085 s on 16 vCPUs (Intel Xeon).", "rev-vdW-DF2 single points on 4 structures in our DFT code, with a search for lower electronic states (95 atoms): 679 s on 16 vCPUs (AMD EPYC).", "RPBE single points on 4 structures in our DFT code, with a search for lower electronic states (95 atoms): 1,142 s on 16 vCPUs (Intel Xeon).", "HSE06-D3(BJ) single points on 4 structures in our DFT code, with a search for lower electronic states (95 atoms): 5,017 s on 16 vCPUs (AMD EPYC).", "r²SCAN+rVV10 force constants by finite differences in our DFT code, 5 runs (90 to 95 atoms): 721 to 2,171 s each on 16 vCPUs (AMD EPYC, Intel Xeon, Intel Xeon 6975P-C).", "r²SCAN+rVV10 force constants by finite differences in our DFT code, 2 runs (5 atoms): 48 to 125 s each on 8 vCPUs (AMD EPYC, AMD EPYC 9755).", "single points of a molecule or a capped cluster in HSE06-D3(BJ), ωB97M-V, r²SCAN+rVV10, in a triple-zeta basis, in our DFT code, 7 runs (5 to 19 atoms): 3 to 43 s each on 8 vCPUs (AMD EPYC, AMD EPYC 9755).", "CCSD(T) of a molecule or a capped cluster in a triple-zeta basis, with MP2 in a quadruple-zeta one, in our DFT code, 5 runs (14 to 19 atoms): 31 to 315 s each on 16 vCPUs (AMD EPYC, Intel Xeon).", "CCSD(T) of a molecule or a capped cluster in a triple-zeta basis, with MP2 in a quadruple-zeta one, in our DFT code, 2 runs (5 atoms): 4 to 10 s each on 8 vCPUs (AMD EPYC, AMD EPYC 9755)."]}